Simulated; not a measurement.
{"formula": "InCl3", "space_group": "C2/m", "property": "relaxed structure and ground state", "method": {"name": "BEEF-vdW", "program": "VASP 6.6.1", "in_general": "The crystal is relaxed with density functional theory in VASP, a plane-wave PAW code, using BEEF-vdW, a nonlocal van der Waals functional that was trained on molecules, solids and surfaces, with spin. DFT starts from a learned potential's guess (PET-MAD or PET-OMat) where that lies near the starting structure, and from the starting structure too where the guess goes far. A few collinear magnetic orders are tried wherever a moment survives, and the relaxation keeps the starting symmetry unless such an order lowers it. All this is at 0 K, for perfectly ordered crystals, without zero-point energy, spin–orbit coupling or a Hubbard U. VASP gives the energies, forces and stresses, and our own optimiser moves the atoms and the cell, with the stress corrected for the finite cutoff."}, "structure": {"cell": {"a": 6.589, "b": 11.395, "c": 6.605, "beta": 109.16}, "sites": [["In", "4g", 0, 0.1665, 0], ["Cl", "4i", 0.2186, 0, 0.2367], ["Cl", "8j", 0.2457, 0.1779, 0.7673]], "relaxed_in": "BEEF-vdW", "starting_structure": "a calculated one from the Materials Cloud three-dimensional crystals database, as copied in the data set Massive Atomic Diversity", "before_relaxation": {"space_group": "C2/m", "cell": {"a": 6.454, "b": 11.174, "c": 6.597, "beta": 108.52}, "sites": [["In", "4g", 0, 0.1666, 0], ["Cl", "4i", 0.2167, 0, 0.2319], ["Cl", "8j", 0.2466, 0.1786, 0.7694]]}}, "values": {"volume_Å3_per_atom": 29.28, "density_g_per_cm3": 3.14, "formation_energy_eV_per_atom": -1.246, "band_gap_eV": 3.32, "least_direct_gap_eV": 3.41, "magnetic_order": "none"}, "notes_on_the_results": {"notes": ["Relaxed InCl₃: space group C2/m, 8 atoms in the primitive cell, 29.28 Å³ per atom, 3.14 g/cm³", "Neighbours: In has 6 Cl (2 at 2.57 and 4 at 2.58 Å) [InCl₆ octahedron, angles 85 to 94°]. Cl1 has 2 In at 2.58 Å (95° apart). Cl2 has 2 In at 2.57 and 2.58 Å (95° apart). The shortest In–In distance is 3.79 Å.", "The strongest bonds, judged by their lengths, form layers, and the shortest contact between those is Cl–Cl at 3.91 Å.", "Formation energy: −1.246 eV per atom, from tetragonal In (space group I4/mmm) and Cl₂ molecules.", "Magnetism: no moments survive from a start with parallel spins.", "Band gap (BEEF-vdW): 3.32 eV, indirect, from the zone-boundary point k = (0, 1, 0) to Γ. The least direct gap is 3.41 eV, at Γ. Here k is in the reciprocal axes of the conventional cell."]}, "run_times": {"this_calculation": ["VASP, BEEF-vdW single point (8 atoms, 3×3×3 k-mesh, spin-polarised, light settings): 42 s on 16 vCPUs (Intel Xeon).", "The learned potential PET-OMat, finite-difference Hessian to precondition DFT's relaxation, 2 runs (8 atoms): 14 to 15 s each on 4 vCPUs (Intel Xeon).", "VASP, BEEF-vdW relaxation, 2 runs (8 atoms, 3 steps): 3.5 min (3×3×3 k-mesh) and 3.5 min (100 k-points) on 16 vCPUs.", "VASP, BEEF-vdW single point with band energies (8 atoms, 36 k-points, bands at 108 k-points): 3.9 min on 16 vCPUs (AMD EPYC).", "Together these used 3.1 vCPU-hours."]}}